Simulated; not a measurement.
{"formula": "Sc2ZrZnN", "space_group": "P4/mmm", "property": "surface energy and work function", "of": {"face": "(1 0 0)", "terminations": ["ScZn, with ScZrN at 2.18 Å beneath it as cut", "ScZrN, with ScZn at 2.18 Å beneath it as cut"]}, "method": {"name": "r²SCAN on a slab", "program": "dft", "known_error": "In our r²SCAN tests, work functions were 0.2 eV too low on average and up to 0.7 (37 faces of 16 crystals), and five elements' mean surface energies within 21% of measurement; compounds' are untested."}, "notes": ["The surface stress is rough: in our test on one face of a metal, it went from 0.8 to 1.9 N/m with the mesh and the thickness.", "The slab's two sides differ, so its energy and stress are their means, and any pair of numbers is in the order of the terminations.", "The slab is bare and stoichiometric. A learned potential (PET-OMat) chose its cut and starting positions, from which r²SCAN relaxed it, with its middle held. A reconstruction may have been missed, and no other thickness was tried."], "values": {"mean_surface_energy_J_per_m2": 1.55, "work_function_eV": [2.89, 3.35], "mean_tensile_surface_stress_averaged_over_directions_N_per_m": 1.4, "outer_atoms_move_out_from_slab_middle_A": [{"Sc": -0.04, "Zn": -0.35}, {"Sc": 0.07, "Zr": -0.09, "N": 0.05}]}, "structure": {"cell": {"a": 4.364, "c": 4.453}, "sites": [["Sc", "2e", 0, 0.5, 0.5], ["Zr", "1a", 0, 0, 0], ["Zn", "1c", 0.5, 0.5, 0], ["N", "1b", 0, 0, 0.5]], "relaxed_in": "r²SCAN", "starting_structure": "a calculated one from the Alexandria database", "slab": {"atoms": 20, "thickness_A": 17.5, "surface_cell": {"a": 4.36, "b": 4.45, "gamma": 90.0}}}, "ground_state": {"method": "r²SCAN", "program": "dft", "energy_above_hull_meV_per_atom": 28, "magnetic_order": "none"}, "notes_on_the_results": {"notes": ["The cut breaks 10.3 Sc–Sc (3.09 Å), 10.3 Sc–Zn (3.12 Å), 10.3 Sc–Zr (3.12 Å), 10.3 Zr–Zn (3.09 Å) and 5.1 Sc–N (2.18 Å) bonds per nm², for the two new faces together."]}, "run_times": {"this_property": ["The learned potential PET-OMat, first guess at the structure, which DFT may not use (5 atoms): 8 s on 4 vCPUs (AMD EPYC).", "The learned potential PET-OMat, screening and relaxations of candidate slabs, 3 runs (at most 112 atoms): from 37 s (1 face) to 3.6 min (12 faces) on 16 vCPUs, summing to 4.9 min.", "r²SCAN relaxation in a fixed cell, 4 runs (cell with vacuum): from 31 s (20 atoms, 81 k-points, 5 steps) to 92 s (25 atoms, 54 k-points, 6 steps) on 16 vCPUs, summing to 4.3 min.", "r²SCAN single point, 5 runs: from 25 s (10 atoms, 1,323 k-points) to 93 s (25 atoms, 117 k-points, cell with vacuum) on 16 vCPUs, summing to 5.3 min.", "r²SCAN single point, 3 runs (5 atoms): from 17 s (2,535 k-points) to 39 s (2,457 k-points) on 4 vCPUs (Intel Xeon), summing to 82 s.", "Together these used 4.0 vCPU-hours.", "These runs were for 4 cuts of its faces together."]}}